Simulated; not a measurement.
{"formula": "C13H7ClF3NO2S", "space_group": "P-1", "property": "Bader charges", "method": {"name": "r²SCAN+rVV10, with Bader's analysis of the density", "program": "our DFT code", "known_error": "In our tests on over 100 crystals, our DFT code's and VASP's mean charges of an element differed by 0.01 e in the median, and by about 0.3 e at most, in perchlorates, where our DFT code's match a calculation with all the electrons."}, "notes": ["Sites are numbered by element in the order of the structure's list, and are given only where an element's atoms differ by 0.05 e or more.", "A Bader charge is not an oxidation state: in a salt it's usually smaller, and in an alloy it also counts how the atoms share the space.", "Our own script averages the atoms' charges, and gives any maximum of the density on a bond between two like atoms of a non-metal or metalloid to those atoms.", "The remaining notes are on the crystal's structure and ground state.", "In a crystal of molecules, the gap in r²SCAN+rVV10 was typically 35 to 45% narrower than by G₀W₀ in our tests."], "values": {"mean_charges_e": {"C": 0.15, "H": 0.1, "O": -0.49, "N": 0.33, "S": 0.27, "Cl": -0.23, "F": -0.68}, "charges_of_unlike_sites_e": {"C1": -0.16, "C2": 0.02, "C3": -0.01, "C4": 0.03, "C5": -0.15, "C6": -0.02, "C7": 0.01, "C8": 0.04, "C9": 0.29, "C10": 0.02, "C11": 0.03, "C12": 1.84, "C13": 0.02}, "mean_basin_volumes_Å3": {"C": 9.6, "H": 6.1, "O": 15.7, "N": 6.8, "S": 23.3, "Cl": 31.2, "F": 15.2}}, "structure": {"cell": {"a": 6.836, "b": 8.288, "c": 11.647, "alpha": 82.27, "beta": 85.32, "gamma": 71.15}, "sites": [["C", "2i", 0.0157, 0.1195, 0.3483], ["C", "2i", 0.0094, 0.2862, 0.504], ["C", "2i", 0.094, 0.7776, 0.5675], ["C", "2i", 0.159, 0.6789, 0.8693], ["C", "2i", 0.1725, 0.8459, 0.8582], ["C", "2i", 0.2042, 0.5706, 0.9712], ["C", "2i", 0.2299, 0.081, 0.3353], ["C", "2i", 0.2232, 0.2453, 0.4904], ["C", "2i", 0.2385, 0.8953, 0.9556], ["C", "2i", 0.26, 0.6269, 0.0679], ["C", "2i", 0.2794, 0.7884, 0.0596], ["C", "2i", 0.289, 0.5151, 0.1812], ["C", "2i", 0.3344, 0.144, 0.4064], ["H", "2i", 0.0743, 0.6349, 0.4299], ["H", "2i", 0.1141, 0.6336, 0.7959], ["H", "2i", 0.1989, 0.4404, 0.9756], ["H", "2i", 0.2605, 0.7475, 0.5565], ["H", "2i", 0.3165, 0.002, 0.2698], ["H", "2i", 0.3286, 0.8335, 0.1315], ["H", "2i", 0.5008, 0.1136, 0.3961], ["O", "2i", 0.2923, 0.1098, 0.0434], ["O", "2i", 0.265, 0.1469, 0.8569], ["N", "2i", 0.2671, 0.061, 0.9521], ["S", "2i", 0.1105, 0.9856, 0.73], ["Cl", "2i", 0.3547, 0.3203, 0.5812], ["F", "2i", 0.1054, 0.5295, 0.2399], ["F", "2i", 0.3754, 0.3487, 0.167], ["F", "2i", 0.4074, 0.5556, 0.2524]], "relaxed_in": "r²SCAN+rVV10", "starting_structure": "a measured one from the Crystallography Open Database"}, "ground_state": {"method": "r²SCAN+rVV10", "program": "our DFT code", "energy_above_hull_meV_per_atom": 383, "magnetic_order": "none"}, "notes_on_the_results": {"notes": ["The remaining notes are on the crystal's structure and ground state.", "Its volume ends 8% smaller than in the measured structure from which it began. The calculation leaves out thermal and zero-point expansion."]}, "run_times": {"this_property": ["Our DFT code, r²SCAN+rVV10 single point with Bader charges (56 atoms, 80 k-points): 61 s on 16 vCPUs (Intel Xeon)."]}}